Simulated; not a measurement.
{"step": "ZrI4* + AlCl3* → AlCl3I* + ZrI3*", "face": "D0₂₃-ZrAl₃(110)", "about": "Part of a network of reactions for the thermal atomic layer deposition of ZrAl3 on itself. The slab was cut from the crystal at rev-vdW-DF2's lattice (a = 4.007, c = 17.296 Å), and is 8.6 Å thick, with its lowest 57% of atoms held and Al outermost. In rev-vdW-DF2 it had the lowest surface energy of 26 endings of 5 low-index faces that aren't polar, each in its smallest cell, at chemical potentials midway between those of the film's equilibria with its two neighbouring solids. In rev-vdW-DF2's tests of this slab with Cl, CO and an adatom, a finer k-mesh than the energies' moved an energy of adsorption by up to 0.03 eV (1.9%), a wider cell (where the site was the same) by 0.01 eV (0.7%), and more held layers by 0.05 eV (3.6%), where the percentages are of those energies' mean size. The film is taken to be this form of the crystal, though it may grow in another, or be amorphous.", "method": "Plane-wave PAW DFT in our DFT code. rev-vdW-DF2 made the structures and vibrations, from starts that learned potentials proposed, and r²SCAN+rVV10, optB88-vdW and RPBE are single points on those structures. optB88-vdW is close kin to rev-vdW-DF2, so their agreement shows little, and RPBE has no dispersion, so it binds large fragments too weakly. A star marks what is adsorbed. Each fragment is alone in its cell on a clean face, where a film that grows is crowded and rough. Energies are electronic, with no zero-point energy unless they say so. The slab is Al66Zr18, with its lowest 48 atoms held, in a cell of 1.47 nm² by 25 Å, with a dipole correction. Its k-mesh is 2×2 shifted for structures and 3×3 shifted for energies, which are extrapolated from a Gaussian smearing of 0.2 eV. Each energy had a search for lower electronic states. rev-vdW-DF2's also tested for a magnet, and the other methods have spin only where it found one. Wavenumbers are with the slab held still, so by the reduced mass the stretch of a bond to one of its atoms is too low, by up to about half where that atom is much the lighter. Reactants and products are each at their lowest found, and apart, from runs that aren't among those timed here. For a metal complex that any cycle doses, a whole silane, H2, O2, O3 and N2O, that is only among the forms in which it lands from the gas. Atoms count as bonded within 1.22 times the sum of their covalent radii plus 0.1 Å, and hollows of different stacking aren't told apart.", "search": "The learned potential PET-MAD began 18 scans and 40 guesses with the bonds half made, and refined the lowest, which it also tried at 24 other places. Another learned potential climbed from 32 copies of the lowest tops. DFT tried 3 of the lowest paths, and a lower one may exist. Moves between sites and conformers are taken to be faster than the step. One calculator jumped between all these structures, which is the likely cause of any warning on its trajectory's energy.", "known_errors": ["Against 15 barriers of small molecules on Ru, Rh, Ir and NiAl, derived from measurements (three are those of functionals that match molecular beams, one of them RPBE), the mean absolute error was 0.41 eV (46% of the mean size) in rev-vdW-DF2, 0.50 (55%) in r²SCAN+rVV10, 0.35 (39%) in optB88-vdW and 0.16 (18%) in RPBE. On average rev-vdW-DF2 put the 7 from the gas 0.56 eV (77%) too low, the 5 splittings on the surface 0.29 eV (31%) too low and the 3 recombinations 0.28 eV (22%) too high. In rev-vdW-DF2, 29 differences between them of over 0.2 eV (0.87 on average) were 58% off, and 86% had the right sign. So rev-vdW-DF2 missed our pass mark (0.2 eV and 25%, with differences under 50% off and 85% right in sign). RPBE met it. Trends between faces are barely tested. No measured case had a halogen, a precursor or a large ligand, or was on Mo or a silicide.", "In all 26 whole reactions that were checked against tabulated enthalpies (of metal halides, carbonyls and RuO₄), all four methods put the way from the gaseous precursor to the film too far uphill, by a mean 1.6 to 1.9 eV a molecule (47% to 57% of the mean size). Their spread doesn't show this error, and how it's shared among the steps is unknown.", "A random 162 steps were searched again on PET-MAD alone, about three times as hard and from another seed. In rev-vdW-DF2 its top was over 0.1 eV lower (about 14% of a typical barrier) in 24, and that much higher in 11. Only 10 of the lower ones were converged saddles that lead to the products, and those were at most 0.5 eV lower.", "As a test of the program alone, VASP made r²SCAN+rVV10 single points on the same structures for 1099 steps of smaller fragments without spin. Its barriers differed from our DFT code's by a mean 0.004 eV (0.6% of their mean size), and by at most 0.03."], "outcome": "The top is a saddle that was converged on DFT's forces, with a negative curvature along its mode. DFT relaxations from its two sides gave the structures before and after it. Those could stop at 0.05 eV/Å, so either may be a shelf and no true minimum.", "top_above_the_reactants_eV": {"rev-vdW-DF2": 1.87, "r²SCAN+rVV10": 2.06, "optB88-vdW": 1.91, "RPBE": 2.12, "range": "0.25 eV, 13% of their mean size (0.19 eV without RPBE)"}, "reaction_energy_eV": {"rev-vdW-DF2": 1.22, "r²SCAN+rVV10": 1.29, "optB88-vdW": 1.09, "RPBE": 0.86, "range": "0.43 eV, 39% of their mean size (0.20 eV without RPBE)", "signs": "agree"}, "rates": {"about": "By transition-state theory, at kT/h over the highest in free energy of the top and the two sides, with no tunnelling, diffusion or count of equivalent paths. Where two fragments meet, a constant is per site, and is to be multiplied by both coverages. The adsorbate's atoms vibrate harmonically on a rigid slab, with imaginary modes and those under 50 cm⁻¹ raised to that, which understates the entropy of what is loosely bound.", "°C": [200, 300, 400], "forward": {"rev-vdW-DF2_zero_point_change_to_the_top_eV": -0.01, "rev-vdW-DF2_prefactor_over_the_top_at_300_°C_per_s": "1.7e+12", "log10_rate_constant_per_s": {"rev-vdW-DF2": [-7.6, -4.2, -1.7], "r²SCAN+rVV10": [-9.6, -5.8, -3.1], "optB88-vdW": [-8.0, -4.5, -2.0], "RPBE": [-10.3, -6.3, -3.6], "range": [2.7, 2.1, 1.9], "range_without_RPBE": [2.0, 1.6, 1.4]}}, "backward": {"rev-vdW-DF2_zero_point_change_to_the_top_eV": -0.02, "rev-vdW-DF2_prefactor_over_the_top_at_300_°C_per_s": "3.6e+11", "log10_rate_constant_per_s": {"rev-vdW-DF2": [4.8, 6.0, 6.8], "r²SCAN+rVV10": [3.6, 5.0, 6.0], "optB88-vdW": [3.0, 4.5, 5.6], "RPBE": [-1.7, 0.7, 2.3], "range": [6.5, 5.3, 4.5], "range_without_RPBE": [1.8, 1.5, 1.2]}}}, "in_rev-vdW-DF2": {"apart": {"ZrI4*": "Zr to 4 Al and 1 Zr; I to 1 Al (×4)", "AlCl3*": "Al to 4 Al and 1 Zr; Cl to 1 Al (×2)", "AlCl3I*": "Cl to 1 Al (×2)", "ZrI3*": "Zr to 5 Al; I to 1 Al (×3)"}, "along_the_path": {"before": {"eV_against_the_top_on_the_structures_mesh": -1.48, "parting_Zr1–I2_Å": 3.06, "forming_I2–Al6_Å": 6.21, "bonded": "Zr to 5 Al and 1 Zr; I to 2 Al; I to 1 Al (×2); I to 2 Al and 1 Zr; Al to 4 Al and 1 Zr; Cl to 1 Al (×2)"}, "top": {"eV_against_the_top_on_the_structures_mesh": 0.0, "parting_Zr1–I2_Å": 4.83, "forming_I2–Al6_Å": 3.06, "bonded": "Zr to 5 Al and 1 Zr; I to 1 Al (×3); I to 2 Al and 1 Zr; Al to 5 Al; Cl to 1 Al (×3)"}, "after": {"eV_against_the_top_on_the_structures_mesh": -0.01, "parting_Zr1–I2_Å": 4.91, "forming_I2–Al6_Å": 2.79, "bonded": "Zr to 5 Al and 1 Zr; I to 1 Al (×2); I to 2 Al and 1 Zr; Al to 4 Al; Cl to 1 Al (×3)"}}, "at_the_top": {"bonds_to_the_slab_Å": {"Zr1–Al(s)": [2.77, 2.83, 2.94, 3.08, 3.12], "Zr1–Zr(s)": [3.68], "I2–Al(s)": [2.71], "I3–Al(s)": [3.15], "I4–Al(s)": [2.85], "I5–Al(s)": [2.86, 3.19], "I5–Zr(s)": [3.19], "Al6–Al(s)": [2.7, 2.97, 3.0, 3.13, 3.17], "Cl7–Al(s)": [2.38], "Cl8–Al(s)": [2.46], "Cl9–Al(s)": [2.38]}, "own_bonds_Å": {"Zr1–I3": 2.8, "Zr1–I4": 2.97, "Zr1–I5": 3.01, "I2–Al6": 3.06, "Al6–Cl7": 2.38, "Al6–Cl8": 2.31, "Al6–Cl9": 2.32}, "bader_charge_e": -2.27, "bader_charges_e": {"Zr1": 1.2, "I2": -0.66, "I3": -0.52, "I4": -0.61, "I5": -0.61, "Al6": 1.52, "Cl7": -0.86, "Cl8": -0.86, "Cl9": -0.87}, "work_function_eV": {"clean": 4.21, "with_it": 4.71}, "d_band_centre_of_the_bonded_atoms_when_clean_eV": 1.24, "largest_move_of_a_slab_atom_Å": 0.36, "wavenumbers_cm-1": "42i 18 31 35 36 39 51 52 67 71 79 91 102 104 105 121 128 137 144 162 174 176 200 220 247 289 360", "structure_Å": "Zr1 0.00 0.00 1.29; I2 -4.46 -1.36 2.54; I3 0.37 -2.06 3.15; I4 -1.26 2.34 2.61; I5 2.30 1.87 1.80; Al6 -4.47 -4.25 1.52; Cl7 -4.42 -6.48 2.33; Cl8 -6.67 -4.07 2.22; Cl9 -2.30 -4.22 2.35; Zr(s) 1.80 1.83 -1.35; Al(s) -0.20 -0.12 -1.47; Al(s) 0.34 -2.65 0.06; Al(s) 2.42 -0.79 0.04; Al(s) -0.88 2.54 -0.20; Al(s) -2.68 0.41 -0.24; Al(s) -4.77 -1.61 -0.14; Al(s) 4.48 1.29 0.04; Al(s) -4.14 -4.21 -1.16; Al(s) -3.74 -6.77 0.06; Al(s) -1.66 -4.59 0.08; Al(s) -6.82 -3.64 -0.19"}}, "run_times": ["a search for a fragment's poses with the learned potential PET-MAD (89 atoms): 1,055 s on 16 vCPUs (Intel Xeon).", "a search for a step's saddles with the learned potential PET-MAD (93 atoms): 3,047 s on 16 vCPUs (Intel Xeon).", "rev-vdW-DF2 search for a saddle and its ends in our DFT code, with the learned potential PET-MAD choosing the steps, 2 runs (93 atoms): 896 to 1,964 s each on 16 vCPUs (AMD EPYC, Intel Xeon).", "rev-vdW-DF2 relaxation of a slab in our DFT code (84 atoms): 34 s on 16 vCPUs (Intel Xeon).", "rev-vdW-DF2 single point on a slab in our DFT code, with a search for lower electronic states, 3 runs (84 to 93 atoms): 63 to 777 s each on 16 vCPUs (AMD EPYC, Intel Xeon).", "r²SCAN+rVV10 single point on a slab in our DFT code, with a search for lower electronic states, 2 runs (84 to 93 atoms): 99 to 249 s each on 16 vCPUs (AMD EPYC, Intel Xeon).", "optB88-vdW single point on a slab in our DFT code, with a search for lower electronic states, 2 runs (84 to 93 atoms): 56 to 97 s each on 16 vCPUs (AMD EPYC, Intel Xeon).", "RPBE single point on a slab in our DFT code, with a search for lower electronic states, 2 runs (84 to 93 atoms): 31 to 37 s each on 16 vCPUs (AMD EPYC).", "searches for saddles and their ends with a learned potential, and not DFT (93 atoms): 37 s on one shared H100.", "rev-vdW-DF2 force constants of an adsorbate by finite differences in our DFT code, 2 runs (93 atoms): 407 to 799 s each on 16 vCPUs (AMD EPYC, Intel Xeon)."]}